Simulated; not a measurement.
{"material": "amorphous Zr₃₆Ta₃₃Si₃₁ oxide", "family": "amorphous high-κ oxides", "design": {"base": "Zr", "second": "Si", "second_percent": 31, "third": "Ta", "third_percent": 33, "fourth": null, "fourth_percent": 0, "nitrogen": 0}, "nominal_atomic_percent": {"O": 68.4, "Si": 9.79, "Ta": 10.43, "Zr": 11.37}, "method": "The learned potential PET-MAD-S 1.6 cooled 6 melts of about 99 atoms (starting temperature 4200 to 4400 K) at 92 to 98 K/ps, with its pressure corrected to DFT's, to 45% of their starting temperature, and then to 300 K in a few ps. r²SCAN+rVV10 then relaxed each glass's atoms and volume at 0 K. Springs kept the hot anions from pairing. So fast a quench leaves more disorder than a real glass has, and the composition may really crystallise or unmix. VASP then calculated the cells in r²SCAN+rVV10 at one k-point, without spin. A cell counts as relaxed if no force is over 0.15 eV/Å. A learned potential proposes how the ions follow a strain or a field, and directions in which it slides are pinned. That can leave one cell's modulus a fifth too high. The moduli are Voigt's averages, an upper bound. Neighbours are counted within 1.32 times the cation's usual distance to its three nearest anions, and their means are over the cations. The mean bond length averages each kind of bond's median. The formation energy is from the elements' crystals and molecules, whose runs had their own cutoff and k-meshes, with no correction. The electrons' responses are plain r²SCAN's. The spectrum is of independent electrons on a finer mesh, with the empty bands raised by HSE06's shift. Tauc's line is fitted where α is 30,000 to 200,000 per cm, and no gap is given where it ends well below the cells' lowest transitions. The index is at 633 nm, from ε∞ in a finite field, with that spectrum's dispersion.", "check_against_measurements": {"summary": "Against measurements on dense films and bulk glasses of oxides and oxynitrides, this method's mean error, and its root-mean-square error in a change, were: density 1% low and 5% (45 cases); Young's modulus 18% low and 21% (29 cases); index 1% high and 3% (34 cases); dielectric constant κ 3% low and 37% (76 cases); Tauc gap 13% low and 23% (31 cases, and 1 with no value). Over amorphous materials of all sorts, they were 1% high and 2% for 50 bond lengths, and 1% high and 13% for 53 coordination numbers. No formation energy or thermal conductivity was compared.", "properties": {"density": {"bar": "met", "least_change_taken_as_resolved": "12%"}, "Young's modulus": {"bar": "missed, with an error in a change of 21% (23% among films), against a bar of 11% and 64% for predicting no change", "least_change_taken_as_resolved": "26%"}, "refractive index": {"bar": "missed, with an error in a change of 4.1% among films, against a bar of 3.5% and 19% for predicting no change", "least_change_taken_as_resolved": "7%"}, "dielectric constant κ": {"bar": "missed, with an error in a change of 37% (45% among films), against a bar of 15% and 90% for predicting no change", "least_change_taken_as_resolved": "57%"}, "Tauc gap": {"bar": "missed, with an error in a change of 23%, against a bar of 9% and 39% for predicting no change", "least_change_taken_as_resolved": "26%"}, "mean bond length": {"bar": "missed, with an error in a change of 2.7% among films, against a bar of 2% and 22% for predicting no change", "least_change_taken_as_resolved": "4%"}, "mean coordination number": {"bar": "missed, with an error in a change of 13% (15% among films), against a bar of 10% and 69% for predicting no change", "least_change_taken_as_resolved": "17%"}}}, "known_limit": "In the comparison with measurements, five of nine films with much La or Zr had a calculated κ of 1.6 to 1.8 times the measured one, though two of LaLuO₃ had a third too little. So a rise in κ that comes from adding either may not be real.", "density_g_per_cm3": {"mean": 5.134, "standard_error": 0.062, "cells": 6}, "youngs_modulus_gpa": {"mean": 82.41, "standard_error": 1.985, "cells": 5}, "refractive_index": {"mean": 1.927, "standard_error": 0.01, "cells": 4}, "static_dielectric_constant": {"mean": 13.192, "standard_error": 0.463, "cells": 4}, "tauc_gap_ev": {"mean": 5.059, "standard_error": 0.047, "cells": 4}, "mean_coordination": {"mean": 5.187, "standard_error": 0.023, "cells": 6}, "mean_bond_length_angstrom": {"mean": 1.936, "standard_error": 0.004, "cells": 6}, "formation_energy_ev_per_atom": {"mean": -3.189, "standard_error": 0.007, "cells": 6}, "reuss_lower_bound_on_youngs_modulus_gpa": 72.811, "neighbours": {"O": {"Si": {"number": 0.573, "median_distance_angstrom": 1.624}, "Ta": {"number": 0.835, "median_distance_angstrom": 1.945}, "Zr": {"number": 0.988, "median_distance_angstrom": 2.11}}, "Si": {"O": {"number": 4.0, "median_distance_angstrom": 1.624}}, "Ta": {"O": {"number": 5.452, "median_distance_angstrom": 1.945}}, "Zr": {"O": {"number": 5.97, "median_distance_angstrom": 2.11}}}, "spectrum": {"note": "Near and below the gap it includes the defect states that so fast a quench leaves.", "photon_energy_ev": [4.1, 4.6, 5.1, 5.6, 6.1, 6.6, 7.1, 7.6, 8.1], "epsilon_2": [0.0, 0.007, 0.055, 0.527, 1.729, 3.122, 3.858, 4.102, 3.895]}, "notes_on_the_results": {"remarks": ["Cell 3 gave no elastic constants. They came out unstable, which this method's noise can cause.", "HSE06's highest filled and lowest empty levels at Γ, which may be a defect's, lie 5.16, 4.42, 4.77, 5.19 eV apart in the cells. It puts the six levels on each side of the gap 1.11 eV further apart, on average, than r²SCAN does.", "Tauc's line is fitted to the cells' mean r²SCAN spectrum of independent electrons, raised by that much, where α is 30,000 to 200,000 cm⁻¹. α first reaches 10,000 cm⁻¹ at 5.25 eV and 100,000 cm⁻¹ at 5.80 eV.", "The cells' own indices are 1.919, 1.904, 1.948, 1.937, and those cells' mean density is 5.205 g/cm³."]}, "run_times": ["melt and quench on the learned potential PET-MAD-S 1.6 (with VASP's single points, to correct its pressure), 6 runs (98 to 102 atoms): 5,933 to 6,656 s each on 4 vCPUs (AMD EPYC, Intel Xeon).", "r²SCAN+rVV10 relaxation in VASP, 6 runs (98 to 102 atoms): 404 to 1,413 s each on 16 vCPUs (AMD EPYC, Intel Xeon).", "r²SCAN response to a field in VASP, 4 runs (98 atoms): 2,611 to 3,160 s each on 16 vCPUs (AMD EPYC).", "r²SCAN+rVV10 force constants in VASP, 4 runs (98 atoms): 456 to 921 s each on 16 vCPUs (AMD EPYC).", "r²SCAN+rVV10 elastic constants in VASP, 5 runs (98 to 102 atoms): 624 to 1,591 s each on 16 vCPUs (AMD EPYC, Intel Xeon).", "HSE06 levels in VASP, 4 runs (98 atoms): 310 to 538 s each on 16 vCPUs (AMD EPYC).", "r²SCAN optical spectrum in VASP, 4 runs (98 atoms): 636 to 972 s each on 16 vCPUs (AMD EPYC, Intel Xeon).", "r²SCAN+rVV10 elastic constants in VASP, with no result: 1,078 s on 16 vCPUs (AMD EPYC)."]}